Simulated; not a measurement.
{"formula": "CsMo2O2(PO4)(P2O7)", "space_group": "P2/c", "property": "refractive index and optical absorption", "method": {"name": "r²SCAN+U by independent particles, moved to HSE06's gap, without excitons, local fields, phonons or spin–orbit coupling", "program": "dft", "known_error": "We have no test on magnets, and in our tests on 54 other crystals with direct gaps over 1.2 eV, it missed the refractive index measured below the gap by 3% on average."}, "notes": ["In a magnet one shift for all transitions is crude, and those within an ion's own shell, which colour many such crystals, are missing.", "The onsets share the error of HSE06's gap. In our one test on a magnet of a 4d or 5d metal HSE06's gap was about 2 eV wider than the measured one, and in 44 magnetic insulators of 3d metals it missed by 0.7 eV on average.", "Coordinates of k are in the reciprocal axes of the conventional cell.", "The remaining notes are on the crystal's structure and ground state.", "The gap in r²SCAN+U may be too narrow, but a U on Mo or W can also open a gap in a crystal that is really a metal.", "r²SCAN+U can choose the wrong magnetic order, or give one to a crystal that really has none.", "A U can give moments to a compound with one d electron that really has none, as it does the metal SrVO₃, and VO₂, whose ions really pair."], "caution": "Some of these results are doubtful; see the notes after them.", "values": {"refractive_index_at_long_wavelengths": 1.78, "electronic_permittivity": 3.16, "refractive_index_at_589_nm": 1.82, "refractive_index_at_589_nm_by_polarisation": {"nearly perpendicular to the ab plane": 1.78, "along b": 1.79, "at 3° from a": 1.9}, "birefringence_at_long_wavelengths": 0.11, "birefringence_at_589_nm": 0.12, "abbe_number": 23, "onset_of_direct_absorption_at_1_per_μm_eV": 3.19, "onset_above_band_gap_eV": 0.07, "onset_of_direct_absorption_at_10_per_μm_eV": 4.6, "direct_absorption_at_589_nm_per_μm": 0, "efficiency_of_an_ideal_solar_cell_0.5_μm_thick_by_direct_absorption_percent": 2.0}, "structure": {"cell": {"a": 7.66, "b": 8.481, "c": 9.033, "beta": 101.32}, "sites": [["Cs", "2e", 0, 0.2016, 0.25], ["Mo", "4g", 0.2842, 0.2339, 0.9309], ["P", "2f", 0.5, 0.0462, 0.25], ["P", "4g", 0.3501, 0.4394, 0.6355], ["O", "2f", 0.5, 0.4649, 0.25], ["O", "4g", 0.0784, 0.1601, 0.9146], ["O", "4g", 0.2372, 0.3562, 0.7329], ["O", "4g", 0.2369, 0.4385, 0.0377], ["O", "4g", 0.3735, 0.1513, 0.14], ["O", "4g", 0.384, 0.0516, 0.8342], ["O", "4g", 0.4457, 0.3277, 0.5483]], "relaxed_in": "r²SCAN+U (U = 2.7 eV on Mo)", "starting_structure": "a calculated one from the Materials Project"}, "ground_state": {"method": "r²SCAN+U", "program": "dft", "energy_above_hull_meV_per_atom": 0, "magnetic_order": "antiferromagnetic"}, "notes_on_the_results": {"notes": ["Every transition is moved up by 0.56 eV, which makes the least direct gap 3.16 eV, as in HSE06. The band gap in HSE06 is 3.11 eV, and without phonons nothing is absorbed between the two.", "The transition across r²SCAN+U's least direct gap, at the zone-boundary point k = (0, 0.5, 0), is weak: its Kane energy 2|p|²/m is 0.04 eV, as a mean over polarisations. No transition at that point up to 3.0 eV higher has a mean Kane energy of 1 eV.", "Some polarisation reaches 1 per μm at 3.16 eV, and at 3.28 eV all of them do, a spread of 0.12 eV. The first polarisation lies at 11° from c and the last along b, 90° apart.", "Up to 10 eV, the mean ε₂, smoothed by 0.1 eV, has 5 peaks, of which the lowest in energy and the most prominent are 0.34 at 3.3 eV, 0.48 at 4.0 eV, 2.6 at 5.6 eV and 1.9 at 8.1 eV.", "Sunlight (AM1.5G) offers 1.3 mA/cm² above the band gap of 3.11 eV, of which a film 500 nm thick on a mirror, with no reflection at its front, absorbs 0.8. With only the radiative loss of a perfect absorber with that gap, a film's efficiency would be 2.0%.", "HSE06 can hold up moments and open a false gap in a compound of a 4d or 5d metal that is really a metal, as many ruthenates and molybdates are."]}, "run_times": {"this_property": ["HSE06 single point with band energies (38 atoms, 12 k-points, bands at 7 k-points, spin-polarised): 4.5 min on 16 vCPUs (AMD EPYC).", "r²SCAN+U single point with independent-particle optics, 2 runs (38 atoms, 72 k-points, spin-polarised): 3.6 min (1 k-point for the optics, 81 empty bands) and 45 min (140 empty bands, k·p interpolation between the k-points) on 16 vCPUs (AMD EPYC).", "Together these used 14 vCPU-hours."]}}